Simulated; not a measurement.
{"formula": "Cs2SbF5", "space_group": "Cmcm", "property": "effective masses", "method": {"name": "r²SCAN without spin–orbit coupling or phonons, as the bare bands' conductivity masses, averaged over each edge's carriers at 300 K", "program": "The DFT code and BoltzTraP2 26.3.1", "known_error": "We have no test on bands as narrow as its holes', whose masses depend strongly on the functional, and whose real carriers often hop as small polarons, while in our tests the electrons' masses of 12 semiconductors were 8% off HSE06's."}, "notes": ["A carrier's mass is the harmonic mean over directions.", "The distance to the next band is the least at one k-point, among the states within 0.1 eV of the edge.", "A density-of-states mass gives the effective density of states at 300 K, and can lie under the conductivity mass where a band isn't parabolic.", "Spin–orbit coupling on its heavy atoms can change the masses markedly.", "Coordinates of k are in the reciprocal axes of the conventional cell.", "The remaining notes are on the crystal's structure and ground state.", "The gap of a halide in r²SCAN is typically 25 to 35% too narrow, by our tests."], "values": {"electron_mass_mₑ": 1.4, "electron_masses_by_direction_mₑ": {"along a": 1.1, "along c": 1.2, "along b": 2.5}, "electron_density_of_states_mass_mₑ": 2.3, "effective_density_of_conduction_states_at_300_K_per_cm3": 8.8e+19, "conduction_bottom_at": "near k = (0, 1, 0.21)", "distance_to_the_next_conduction_band_eV": 0.13, "hole_mass_mₑ": 16, "hole_masses_by_direction_mₑ": {"along c": 8.3, "along b": 23, "along a": 35}, "hole_density_of_states_mass_mₑ": 11, "effective_density_of_valence_states_at_300_K_per_cm3": 9.1e+20, "valence_top_at": "Γ", "distance_to_the_next_valence_band_eV": 0.0}, "structure": {"cell": {"a": 6.643, "b": 14.334, "c": 7.165}, "sites": [["Cs", "4c", 0, 0.0587, 0.25], ["Cs", "4c", 0, 0.7402, 0.25], ["Sb", "4c", 0, 0.411, 0.25], ["F", "4c", 0, 0.2737, 0.25], ["F", "16h", 0.223, 0.3847, 0.0509]], "relaxed_in": "r²SCAN", "starting_structure": "a calculated one from the Materials Project"}, "ground_state": {"method": "r²SCAN", "program": "dft", "energy_above_hull_meV_per_atom": 0, "magnetic_order": "none"}, "run_times": {"this_property": ["r²SCAN single point with band energies, 6 runs (16 atoms, 36 k-points): from 7 s (bands at 37 k-points) to 20 s (bands at 320 k-points) on 16 vCPUs, summing to 87 s.", "r²SCAN single point with band energies (16 atoms, 36 k-points, bands at 1 k-point): 10 s on 4 vCPUs (AMD EPYC).", "BoltzTraP2, band interpolation and Boltzmann transport (16 atoms, 5 bands, 525 irreducible k-points): 9 s on 4 vCPUs (Intel Xeon).", "Together these used 24 vCPU-minutes."]}}